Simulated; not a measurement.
{"formula": "TiNb15", "space_group": "Pm-3m", "property": "relaxed structure and formation energy", "method": {"name": "r²SCAN", "program": "dft", "known_error": "On alloys and other crystals with few anions or none in our tests, it missed measured formation enthalpies by 0.05 eV per atom and volumes by 1.5% on average. Its competing phases and elements may have used any of our builds. Put on one zero, their energies agreed within 0.13 meV per atom in nine of ten, but about one magnetic run in fifty ended in another state."}, "notes": ["A learned potential took the relaxation's first steps, and DFT finished it. No distortion of lower symmetry was looked for, except any that an order of spins or orbitals brings, so the crystal may be unstable against one.", "The hull is built from a list of measured and predicted phases of these elements, in the same method. Most of those were relaxed by a learned potential and then loosely by DFT, which in a few left the potential's cell as it was.", "In our tests the cohesive energies of 22 transition metals missed by 0.4 eV per atom on average, and a compound carries its elements' errors in proportion.", "The states at the Fermi level are averaged over about 0.1 eV.", "A label such as Nb1 counts that element's sites, in the structure's order.", "The formation energy is relative to ω-Ti (lower in r²SCAN than its usual form) and bcc Nb.", "Our list of phases has no other structure of this formula, so none was compared."], "caution": "Some of these results are doubtful; see the notes after them.", "structure": {"cell": {"a": 6.601}, "sites": [["Ti", "1a", 0, 0, 0], ["Nb", "1b", 0.5, 0.5, 0.5], ["Nb", "3c", 0, 0.5, 0.5], ["Nb", "3d", 0.5, 0, 0], ["Nb", "8g", 0.2508, 0.2508, 0.2508]], "relaxed_in": "r²SCAN", "before_relaxation": {"source": "a calculated one from the Open Quantum Materials Database", "space_group": "Pm-3m", "cell": {"a": 6.62}, "sites": [["Ti", "1a", 0, 0, 0], ["Nb", "1b", 0.5, 0.5, 0.5], ["Nb", "3c", 0, 0.5, 0.5], ["Nb", "3d", 0.5, 0, 0], ["Nb", "8g", 0.25, 0.25, 0.25]]}}, "values": {"formation_energy_eV_per_atom": 0.009, "energy_above_hull_meV_per_atom": 9, "cohesive_energy_eV_per_atom": 6.31, "band_gap_eV": 0.0, "states_at_fermi_level_per_eV_per_atom": 1.43, "unenhanced_sommerfeld_coefficient_mJ_per_K2_per_mol_of_atoms": 3.37, "density_g_per_cm3": 8.32, "volume_Å3_per_atom": 17.97, "magnetic_order": "antiferromagnetic", "kind_of_order_is_decided_in_this_method": false, "net_moment_μB_per_formula_unit": 0.0, "dimensions_of_bonding": 3, "is_polar": false, "nearest_neighbours_Å": {"Nb–Nb": 2.85, "Ti–Nb": 2.87}, "neighbours": {"Ti": "14 Nb (8 at 2.87 and 6 at 3.30 Å)", "Nb1": "14 Nb (8 at 2.85 and 6 at 3.30 Å)", "Nb2": "14 Nb (8 at 2.86 and 6 at 3.30 Å)", "Nb3": "12 Nb (8 at 2.86 and 4 at 3.30 Å) and 2 Ti at 3.30 Å", "Nb4": "13 Nb (7 at 2.85 to 2.86 and 6 at 3.29 to 3.31 Å) and 1 Ti at 2.87 Å"}, "lowest_mixture_of_other_formulas": [{"formula": "Nb", "share_of_atoms": 0.938}, {"formula": "Ti", "share_of_atoms": 0.062}], "energy_above_that_mixture_meV_per_atom": 9}, "notes_on_the_results": {"notes": ["The relaxed crystal is itself among the listed phases, one from OQMD.", "The magnetic order is undecided, since the lowest states are too close to rank with confidence. DFT often gives a metal weak moments that the real one lacks, so this one's may not be real."]}, "run_times": {"relaxation_and_ground_state": ["The learned potential PET-MAD, first guess at the structure, which DFT may not use (16 atoms): 11 s on 4 vCPUs (AMD EPYC).", "r²SCAN single point, 14 runs (16 atoms): from 8 s (108 k-points, light settings) to 29 s (686 k-points) on 4 vCPUs (AMD EPYC), summing to 3.7 min.", "r²SCAN single point, 5 runs (spin-polarised): from 14 s (32 atoms, 4×4×4 k-mesh, light settings) to 49 s (32 atoms, 7×7×7 k-mesh) on 16 vCPUs (AMD EPYC), summing to 2.5 min.", "r²SCAN relaxation, 4 runs (16 atoms, 128 k-points, spin-polarised): from 12 s (2 steps) to 29 s (5 steps) on 16 vCPUs (AMD EPYC), summing to 75 s.", "r²SCAN single point with band energies (32 atoms, 7×7×7 k-mesh, bands at 32 k-points, spin-polarised): 79 s on 16 vCPUs (AMD EPYC).", "Together these used 97 vCPU-minutes."]}}